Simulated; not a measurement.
{"formula": "Mg2ZnSe2S", "space_group": "Cmc2_1", "property": "point defect", "of": {"defect": "F on Se's site"}, "method": {"name": "r²SCAN supercell at one k-point, searched from several starting structures in PBEsol, corrected for its size, and set against HSE06's band edges", "program": "VASP 6.6.1, with our DFT code for the band edges and the permittivity, and pydefect 0.10.1 for the correction"}, "notes": ["Charges from +1 to −1 were calculated, in a supercell of 48 atoms whose images lie 9.6 Å apart. There, at one mean-value k-point, away from Γ, VASP relaxed twelve defect structures with PBEsol, and then, with r²SCAN, the best at each charge that the defect held. A relaxation stops, often at its first step in the second functional, once it is predicted to gain under 4 meV more in the first or 8 meV in the second, and that gain is counted. One that runs out of steps may have up to 50 meV left. The size correction (after Kumagai and Oba) uses a static permittivity of 7.2 to 7.8 by axis.", "The remaining notes are on the crystal's structure and ground state.", "The gap in r²SCAN is typically 20 to 30% too narrow, by our tests."], "caution": "Some of these results are doubtful; see the notes after them.", "values": {"host_band_gap_eV": 3.53, "stable_charges": [1, 0, -1], "transition_levels": [{"charges": "+1/0", "above_valence_band_eV": 2.66, "below_conduction_band_eV": 0.88, "kind": "electron localised at the defect"}, {"charges": "0/-1", "above_valence_band_eV": null, "below_conduction_band_eV": null}], "formation_energy_with_fermi_level_at_valence_band_top_eV": {"+1": -0.57, "0": 2.09, "-1": 5.05}, "formation_energy_with_fermi_level_in_mid_gap_eV": 1.2, "growth_for_these_energies": {"favours_the_defect": "most", "chemical_potentials_from_elements_at_0_K_eV": {"F": -5.13, "Se": -1.7}, "in_equilibrium_with": ["the phases into which the crystal would decompose, in its place", "elemental Zn", "solid MgSe from the Materials Project", "solid ZnSe from the Materials Project", "solid MgF₂ from the Materials Project"]}, "unpaired_electrons": {"+1": 0, "0": 1, "-1": 0}, "capture_of_a_carrier": {"charge_before": 0, "captures": "hole", "zero_phonon_line_eV": 2.66, "relaxation_energy_eV": 1.16, "mean_phonon_energy_meV": 24, "huang_rhys_factor": 48.2, "classical_barrier_to_nonradiative_capture_eV": 0.48, "emission_peak_if_radiative_eV": 1.49, "emission_width_at_300_K_eV": 0.6}}, "structure": {"cell": {"a": 12.335, "b": 7.063, "c": 6.575}, "sites": [["Mg", "8b", 0.1598, 0.1744, 0], ["Zn", "4a", 0, 0.3483, 0.4813], ["Se", "8b", 0.1596, 0.1752, 0.6086], ["S", "4a", 0, 0.3472, 0.1233]], "relaxed_in": "r²SCAN", "starting_structure": "a calculated one from the Alexandria database"}, "ground_state": {"method": "r²SCAN", "program": "our DFT code", "energy_above_hull_meV_per_atom": 30, "magnetic_order": "none"}, "notes_on_the_results": {"notes": ["Aligned by the mean electrostatic potential, HSE06's valence-band top lies 0.38 eV below r²SCAN's, and its conduction-band bottom 0.03 eV above r²SCAN's, whose gap is 3.12 eV with the supercell's settings. Unless it is said below, a deep level stays put while those edges move, so its depth changes by that edge's shift.", "At the level (+1/0) the electron is localised on a single Zn (one with 2 S and 1 Se neighbours). Its energy is taken from the orbital that it fills, in the distorted cell with that orbital empty, since r²SCAN would spread it out, and moves with the conduction-band bottom from r²SCAN to HSE06. The level (0/−1) isn't settled, since if the localised electron comes out too deep, it comes out too near the conduction band. The crossing (+1/−1) doesn't depend on that, and lies 2.81 eV above the valence-band top.", "At a charge of +1, it has 2 Mg at 1.92 Å, where Se had 1 Zn at 2.46 Å and 3 Mg at 2.57 Å (of which 1 Mg is now 4.07 Å away and 1 Zn is now 3.69 Å away), and lies 0.9 Å off the site, and one Mg atom has moved 1.0 Å away from the defect's site. At a charge of −1, it has 3 Mg at 1.98 to 2.13 Å, where Se had 1 Zn at 2.46 Å and 3 Mg at 2.57 Å (of which 1 Zn is now 3.17 Å away), and lies 1.3 Å off the site, and one Mg atom has moved 0.7 Å towards the defect's site. At a charge of 0 the defect has the localised electron. 49% of its orbital is on one Zn, with 11% on one Se and 20% in all on two S nearby. The Zn's 2 bonds to S, of 2.28 Å, lengthen by 0.19 Å, and its bond to Se, of 2.38 Å, lengthens by 0.17 Å. The Zn moves 0.81 Å relative to those neighbours.", "These energies put the crystal 30 meV per atom above its competing phases of other formulas, so it is taken as level with them, which narrows the chemical potentials' range or fixes them.", "At a charge of 0 the defect can capture a hole from the valence-band top, which frees 2.66 eV. The atoms then move, by 6.8 amu^½ Å in mass-weighted distance, and give 1.16 eV to phonons, so the emission peaks at 1.49 eV. Of that relaxation, 0.15 eV is the correction for the cell's size, mostly for the ions' polarisation beyond it. The motion and its forces are only those within the cell. By the forces that set off that motion, the phonons' mean energy is 24 meV, and so the Huang–Rhys factor is 48. That makes the band 0.39 eV wide at half its height in the cold, and 0.60 eV at 300 K. The two states' parabolas cross 0.48 eV up, which is the classical barrier to capture without light. Any error in HSE06's gap passes into these energies. Stiff modes rule the phonons' mean energy, so the Huang–Rhys factor is a lower bound. In our tests in GaN, this method's emission peaks were 0.15 to 0.9 eV too low.", "These numbers aren't settled, and are only for information. Counted from the valence-band top, the runs put the level (0/−1) at 2.96 eV.", "F₂ is taken as no richer than at 1000 K and 1 bar, and all else is at 0 K. With the Fermi level less than 0.57 eV above the valence-band top its energy is below zero, so it would form until it had pushed the Fermi level back.", "The charge 0 is stable by only 0.15 eV, which is within this method's error, so it may not be stable at all. Only the nearest neighbours are listed, so longer bonds may be left out. HSE06 often makes so wide a gap too narrow, by a few tenths of an eV or, in the widest, by over 2 eV, so levels may lie further from one edge or both than is given, and one just inside the true gap may be missed. The edges' error also passes into the formation energies of charged states, and of those with a shallow or localised carrier."], "on_the_method": {"known_error": "Twenty donors' levels were 0.15 eV from measured ones on average, but the seven deeper than 0.1 eV were 0.4 off and the worst 1.4; formation energies were 0.5 eV off for Schottky and Frenkel pairs, nearly all in halides, and a like calculation of neutral oxygen vacancies was 0.8 eV off."}}, "run_times": {"this_property": ["Our DFT code, r²SCAN single point (12 atoms, 36 k-points): 10 s on 4 vCPUs (AMD EPYC).", "Our DFT code, HSE06 single point (12 atoms, 3×3×3 k-mesh): 38 s on 16 vCPUs (AMD EPYC).", "Our DFT code, r²SCAN single point with band energies (12 atoms, 64 k-points, bands at 4 k-points): 14 s on 4 vCPUs (AMD EPYC).", "Our DFT code, r²SCAN DFPT Γ-point phonons, permittivity and Born charges with their ground state (12 atoms, 36 k-points, further k-points of its own for the field's response): 40 s on 16 vCPUs (AMD EPYC).", "pydefect, finite-size charge corrections, 16 runs: 2 to 4 s each on 4 vCPUs, summing to 44 s.", "Its runs, timed or not, include those on the perfect crystal, and any on an element, but not those behind its hull of competing phases."]}}